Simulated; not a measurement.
{"formula": "YbSnTeO6", "space_group": "P312", "property": "plasma frequency and Fermi velocity", "method": {"name": "r²SCAN", "program": "The DFT code and BoltzTraP2 26.3.1", "known_error": "In our tests on 28 metals, its plasma frequencies missed the measured ones by 13% in the median and were mostly too high, most of all in the magnets Fe and FeSn, at 1.7 and 2.6 times the measured."}, "notes": ["BoltzTraP2 interpolated the bands from 13608 irreducible k-points. The sums over the Fermi surface are at 300 K, without spin–orbit coupling, averaged over magnetic domains. The plasma frequency is Drude's, unscreened. All electrons are taken to have one mean free path λ, which isn't calculated. Correlations that make electrons heavier are left out.", "These are the figures of the magnetic order that is given, and can change much with that order.", "The remaining notes are on the crystal's structure and ground state.", "r²SCAN binds trivalent Yb too weakly, by about 0.6 eV for each Yb atom beyond its usual error, and divalent YbCl₂ by 0.4, in our tests against measurement. It also puts Yb's filled 4f levels too high, which narrows the gap of a compound of divalent Yb or closes it.", "r²SCAN can give a metal moments that are too large, or that the real one lacks, and can choose the wrong order."], "caution": "The crystal's structure or ground state is in some doubt; see the notes after the results.", "structure": {"cell": {"a": 5.334, "c": 4.913}, "sites": [["Yb", "1a", 0, 0, 0], ["Sn", "1d", "1/3", "2/3", 0.5], ["Te", "1f", "2/3", "1/3", 0.5], ["O", "6l", 0.3688, 0.0139, 0.7224]], "relaxed_in": "r²SCAN", "starting_structure": "a calculated one from the Alexandria database"}, "values": {"plasma_frequency_eV": 0.85, "rms_fermi_velocity_1e5_m_per_s": 0.81, "resistivity_times_mean_free_path_1e-16_ohm_m2": 98.1, "lowest_plasma_frequency_eV": 0.64, "highest_plasma_frequency_eV": 0.94, "resistivity_times_mean_free_path_along_best_axis_1e-16_ohm_m2": 92.5, "resistivity_times_mean_free_path_along_worst_axis_1e-16_ohm_m2": 101}, "ground_state": {"method": "r²SCAN", "program": "dft", "energy_above_hull_meV_per_atom": 116, "magnetic_order": "antiferromagnetic", "kind_of_order_is_decided_in_this_method": false}, "notes_on_the_results": {"notes": ["The plasma frequency is 0.94 eV in the ab plane and 0.64 along c, with a root mean square of 0.85. On their own k-mesh, these sums have 0.57 states per eV and atom at the Fermi level.", "The resistivity times λ is 101 × 10⁻¹⁶ Ω m² in the ab plane and 92.5 along c, with a harmonic mean of 98.1.", "The remaining notes are on the crystal's structure and ground state.", "The magnetic order is undecided, since the lowest states are too close to rank with confidence.", "With an open 4f shell on Yb, the crystal may really have a gap: in our tests r²SCAN left none in NaYbS₂, to which HSE06 gave 2.2 eV.", "Spin–orbit coupling takes the ground state's density of states at the Fermi level from 0.45 to 0.55 per eV per atom.", "Spin–orbit coupling takes the ground state's largest spin moment from 0.35 to 0.23 μB."]}, "run_times": {"this_property": ["r²SCAN single point with band energies, 35 runs (18 atoms, 500 k-points, spin-polarised): from 66 s (bands at 103 k-points) to 5.5 min (bands at 800 k-points) on 16 vCPUs, summing to 93 min.", "BoltzTraP2, band interpolation and Boltzmann transport, 4 runs (18 atoms, 12 bands): from 3 s (103 irreducible k-points) to 15 s (1,782 irreducible k-points) on 4 vCPUs (AMD EPYC), summing to 26 s.", "BoltzTraP2, band interpolation and Boltzmann transport, 2 runs (18 atoms, 12 bands): 62 s (5,027 irreducible k-points) and 11 min (13,608 irreducible k-points) on 32 vCPUs (Intel Xeon).", "Together these used 31 vCPU-hours."]}}